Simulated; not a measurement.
{"formula": "Cd4ZnO5", "space_group": "I4", "property": "orbital make-up of the electronic states", "method": {"name": "r²SCAN, with Löwdin's projections of the states", "program": "our DFT code", "known_error": "In our tests on 61 crystals, our DFT code and VASP agreed within 0.05 eV on a centre and 1 point on a share nine times in ten, but another choice of orbitals often changes a share by 10 to 60% of itself, and typically moves a centre by 0.1 eV, or by 0.3 for an early metal's d and 0.7 for a metal's p."}, "notes": ["Our DFT code projects the states on free atoms' orbitals, made orthogonal by Löwdin's method, and our own script averages over energy, so counts and shares are approximate.", "A shell's centre is the mean energy of the middle 80% of its filled states, over all its element's atoms, and its marks are the means around their 10% and 90% points. Its count includes its share of the bonds, so a formally empty shell has one too.", "What a shell has below the lowest energy that is counted, as in the 2s bands of N, O and F, is left out, so its count can be short.", "In our tests against measurement (in arXiv:1505.05245 and arXiv:2007.11150), r²SCAN put the d states of Zn and Cd 1.6 to 3.2 eV too high.", "Energies are from the valence-band top, and states are counted down to −12 eV, or −17 for Cd 4d and Zn 3d. A shell may have gaps between its marks, so its centre is a mean and needn't be a level. Weight in a distant band can pull a mark far out, and the centre too.", "The shares of the highest filled and the lowest empty state are means over any states that are degenerate with them. Those within 0.3 eV can differ, since a flatter band nearby can outweigh that state.", "The remaining notes are on the crystal's structure and ground state.", "The gap of an oxide of Zn, Cd, In or tetravalent Sn in r²SCAN is often half the real one."], "caution": "Some of these results are doubtful; see the notes after them.", "structure": {"cell": {"a": 7.285, "c": 4.677}, "sites": [["Cd", "8c", 0.0985, 0.2977, 0], ["Zn", "2a", 0, 0, 0.4823], ["O", "2a", 0, 0, 0.0239], ["O", "8c", 0.0885, 0.2823, 0.5037]], "relaxed_in": "r²SCAN", "starting_structure": "a calculated one from the Alexandria database"}, "values": {"filled_shells": {"Cd 4d": {"electrons_per_atom": 9.9, "centre_eV": -6.91, "lower_mark_eV": -7.5, "upper_mark_eV": -5.3}, "Zn 3d": {"electrons_per_atom": 9.9, "centre_eV": -4.83, "lower_mark_eV": -5.3, "upper_mark_eV": -3.1}, "O 2p": {"electrons_per_atom": 5.3, "centre_eV": -2.34, "lower_mark_eV": -6.0, "upper_mark_eV": -0.5}}, "shares_within_0.3_eV_of_the_valence_band_top_percent": {"O 2p": 84, "Cd 4d": 12, "Zn 3d": 2, "the rest": 2}, "shares_within_0.3_eV_of_the_conduction_band_bottom_percent": {"O 2p": 10, "the rest": 90}, "shares_of_the_highest_filled_state_percent": {"O 2p": 84, "Cd 4d": 12, "Zn 3d": 3, "the rest": 1}, "shares_of_the_lowest_empty_state_percent": {"O 2p": 1, "the rest": 99}}, "ground_state": {"method": "r²SCAN", "program": "our DFT code", "energy_above_hull_meV_per_atom": 51, "magnetic_order": "none"}, "notes_on_the_results": {"notes": ["The rest of the states lies in shells that aren't named, such as most elements' outer s, or in no orbital, as between the atoms. At the conduction-band bottom it is so large that the named shells are a poor description. Most metals' empty p shells aren't projected on, so their neighbours' counts and shares take in part of that weight."]}, "run_times": {"this_property": ["Our DFT code, r²SCAN single point with density of states (10 atoms, 8×8×8 k-mesh, 14×14×14 k-mesh for the density of states): 24 s on 16 vCPUs (AMD EPYC)."]}}